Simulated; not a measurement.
{"formula": "Er4(Te4O10)(SO4)4", "space_group": "P-1", "property": "elastic stiffness", "method": {"name": "r²SCAN, from the stresses under strains of about 1% with the atoms relaxed, at 0 K", "program": "our DFT code", "known_error": "In our tests of r²SCAN on semiconductors and insulators without moments, the bulk modulus was typically 6% from the measured one (167 crystals), and the shear modulus 4%, mostly too high (57)."}, "notes": ["The constants are the independent ones, in Voigt's notation, with x along a and y in the plane of a and b.", "The first three moduli are a polycrystal's, as Hill's means of Reuss's and Voigt's bounds, and they give the sound speeds and the Debye temperature. The hydrostatic bulk modulus is a single crystal's, in the limit of zero pressure. The minimum conductivity is Cahill's estimate of what vibrations alone would carry in the same solid fully disordered, at high temperature, and isn't the crystal's.", "An elastically stable crystal can still have unstable vibrations.", "With 4f held in the core, any softening from those electrons' order or their response to a strain is left out. In our tests on 19 such crystals of trivalent lanthanides, eight of them elements, the bulk modulus was typically 4% from the measured one.", "The values leave out spin–orbit coupling.", "The remaining notes are on the crystal's structure and ground state.", "Er is calculated as trivalent, with its 4f electrons held in the core, so their moment and levels are left out. Its PAW file is pslibrary's, regenerated with an added f projector that was set by agreement with VASP.", "The gap in r²SCAN is usually too narrow, but the 4f levels that are left out, above all Pr's and Tb's, can really lie inside a wide gap, and make the real one narrower still.", "The ground state's values with spin–orbit coupling are our DFT code's without it, plus the changes that VASP finds in r²SCAN, since our DFT code can't add it with our PAW files that hold 4f electrons in the core."], "values": {"bulk_modulus_GPa": 27.4, "shear_modulus_GPa": 25.0, "young_modulus_GPa": 57.4, "poisson_ratio": 0.15, "elastically_stable": true, "elastic_constants_GPa": {"C11": 66.7, "C12": 36.0, "C13": -10.3, "C22": 72.6, "C23": 1.9, "C33": 86.2, "C44": 16.0, "C55": 22.5, "C66": 36.4, "C14": -4.3, "C15": -1.2, "C16": 14.9, "C24": -1.8, "C25": -3.9, "C26": 14.9, "C34": -8.1, "C35": -4.2, "C36": 9.2, "C45": -0.9, "C46": -0.4, "C56": -0.2}, "density_g_per_cm3": 5.09, "hydrostatic_bulk_modulus_GPa": 23.7, "bulk_modulus_bounds_GPa": [23.7, 31.2], "shear_modulus_bounds_GPa": [21.7, 28.2], "universal_anisotropy_index": 1.8, "bulk_over_shear_modulus": 1.1, "young_moduli_along_x_y_z_GPa": [43.6, 51.0, 74.0], "linear_compressibilities_along_x_y_z_per_TPa": [17.3, 8.42, 16.6], "longitudinal_sound_speed_km_per_s": 3.45, "transverse_sound_speed_km_per_s": 2.21, "mean_sound_speed_km_per_s": 2.43, "debye_temperature_K": 295, "minimum_lattice_thermal_conductivity_W_per_m_K": 0.73}, "structure": {"cell": {"a": 5.372, "b": 8.255, "c": 13.288, "alpha": 88.66, "beta": 87.47, "gamma": 72.76}, "sites": [["Er", "2i", 0.0953, 0.2305, 0.3794], ["Er", "2i", 0.2344, 0.2251, 0.8737], ["Te", "2i", 0.4494, 0.5731, 0.3637], ["Te", "2i", 0.4582, 0.4454, 0.1163], ["S", "2i", 0.1136, 0.0843, 0.1262], ["S", "2i", 0.269, 0.0778, 0.6212], ["O", "2i", 0.0512, 0.1888, 0.2183], ["O", "2i", 0.1303, 0.5883, 0.1325], ["O", "2i", 0.105, 0.9819, 0.893], ["O", "2i", 0.1497, 0.1657, 0.7144], ["O", "2i", 0.1532, 0.1968, 0.043], ["O", "2i", 0.1519, 0.9443, 0.5973], ["O", "2i", 0.2188, 0.2065, 0.5387], ["O", "2i", 0.2549, 0.5649, 0.577], ["O", "2i", 0.3095, 0.4023, 0.3317], ["O", "2i", 0.3551, 0.9443, 0.139], ["O", "2i", 0.3905, 0.4061, 0.9621], ["O", "2i", 0.4091, 0.4189, 0.7728], ["O", "2i", 0.4478, 0.9941, 0.3679]], "relaxed_in": "r²SCAN", "starting_structure": "a measured one from the Crystallography Open Database"}, "ground_state": {"method": "r²SCAN", "program": "our DFT code", "energy_above_hull_meV_per_atom": 0, "magnetic_order_without_4f_moments": "none"}, "run_times": {"this_property": ["Our DFT code, r²SCAN relaxation in a fixed cell for the elastic constants, 13 runs (38 atoms, 40 k-points): from 39 s (5 steps) to 2.7 min (9 steps) on 16 vCPUs, summing to 19 min."]}}